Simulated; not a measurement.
{"formula": "SrV3O7", "space_group": "Pnma", "property": "phonon spectrum", "method": {"name": "harmonic phonons by finite displacements in r²SCAN+U", "program": "The DFT code for the forces and phonopy 4.13 for the interpolation, with our own scripts for the force constants and sums", "known_error": "In our tests of r²SCAN on magnetic insulators, mostly with a U, the highest optical frequency at Γ, without any longitudinal shift, was typically 1% from the measured one and at worst 35% (17 crystals), and the entropy, which lacks the spins' part, up to 22% too low (4)."}, "notes": ["The force constants are from frozen waves at 8 distinct wavevectors, on a superlattice that is at least 10 Å across.", "The LO–TO splitting is from Born charges and ε∞ found by perturbation theory with PBEsol+U, on the crystal as relaxed in PBEsol+U, with a U of 2.4 eV on V, so the longitudinal modes and the highest frequency are less sure than the rest.", "The sums over the modes are given whether or not the crystal survives to each temperature, and leave out anharmonicity, thermal expansion and the spins' part.", "An instability between the calculated wavevectors could be missed, as could a weak one to a uniform strain.", "The Debye temperature is that of a Debye spectrum with the same mean frequency, and can lie far from the usual one, which rests on the sound waves.", "The dispersion's lines are in the reciprocal axes of the conventional cell, and run from Γ up to the wave that doubles the primitive cell. A point with * is interpolated, which is least sure for the lowest branches, and can make a real mode imaginary. At ζ = 0 the longitudinal modes have their shift for that direction. Only the lowest and the highest modes are listed, and … stands for the rest.", "Wavevectors q are in the reciprocal axes of the conventional cell.", "The remaining notes are on the crystal's structure and ground state.", "r²SCAN+U can choose the wrong magnetic order, or give one to a crystal that really has none.", "A U can give moments to a compound with one d electron that really has none, as it does the metal SrVO₃, and VO₂, whose ions really pair."], "values": {"has_imaginary_modes": false, "highest_frequency_cm-1": 1062, "optical_frequencies_at_gamma_cm-1": [41, 47, 77, 81, 83, 87, 89, 91, 97, 99, 110, 112, 112, 118, 120, 130, 136, 142, 143, 146, 148, 156, 159, 161, 165, 167, 173, 173, 178, 179, 189, 197, 198, 199, 206, 209, 213, 213, 214, 222, 223, 224, 235, 251, 258, 265, 265, 267, 270, 273, 276, 278, 281, 293, 297, 298, 302, 316, 319, 325, 326, 332, 336, 336, 336, 337, 344, 344, 348, 375, 376, 386, 392, 394, 395, 397, 401, 421, 422, 424, 434, 435, 436, 449, 449, 466, 468, 491, 491, 492, 497, 515, 516, 516, 516, 540, 540, 545, 545, 554, 557, 558, 561, 582, 582, 583, 585, 655, 656, 658, 663, 666, 688, 692, 694, 695, 717, 943, 952, 956, 963, 967, 986, 1000, 1002, 1002, 1020, 1033, 1059], "frequencies_at_zone_boundary_cm-1": {"q = (1/2, 0, 0)": [24, 24, 50, 50, 52, 52, 71, 71, 80, 80, 92, 92, 106, 106, 115, 115, 123, 123, 139, 139, 142, 142, 145, 145, 153, 153, 173, 173, 181, 181, 185, 185, 187, 187, 188, 188, 198, 198, 209, 209, 214, 214, 223, 223, 232, 232, 253, 253, 265, 265, 268, 268, 276, 276, 280, 280, 297, 297, 298, 298, 317, 317, 330, 330, 332, 332, 335, 335, 341, 341, 345, 345, 375, 375, 390, 390, 394, 394, 399, 399, 422, 422, 427, 427, 436, 436, 449, 449, 467, 467, 491, 491, 503, 503, 516, 516, 516, 516, 540, 540, 545, 545, 557, 557, 558, 558, 582, 582, 584, 584, 657, 657, 660, 660, 677, 677, 691, 691, 704, 704, 950, 950, 960, 960, 984, 984, 1004, 1004, 1026, 1026, 1062, 1062], "q = (0, 1/2, 0)": [44, 44, 52, 52, 56, 56, 62, 62, 95, 95, 98, 98, 113, 113, 117, 117, 133, 133, 139, 139, 142, 142, 146, 146, 150, 150, 151, 151, 169, 169, 176, 176, 179, 179, 195, 195, 206, 206, 211, 211, 222, 222, 224, 224, 226, 226, 227, 227, 276, 276, 276, 276, 279, 279, 281, 281, 288, 288, 292, 292, 318, 318, 323, 323, 336, 336, 339, 339, 346, 346, 350, 350, 371, 371, 372, 372, 408, 408, 411, 411, 413, 413, 420, 420, 458, 458, 458, 458, 479, 479, 479, 479, 486, 486, 487, 487, 538, 538, 538, 538, 566, 566, 567, 567, 567, 567, 571, 571, 611, 611, 655, 655, 666, 666, 691, 691, 695, 695, 713, 713, 947, 947, 959, 959, 983, 983, 1008, 1008, 1012, 1012, 1039, 1039], "q = (1/2, 1/2, 0)": [45, 45, 45, 45, 59, 59, 59, 59, 102, 102, 102, 102, 113, 113, 113, 113, 131, 131, 131, 131, 147, 147, 147, 147, 158, 158, 158, 158, 168, 168, 168, 168, 188, 188, 188, 188, 204, 204, 204, 204, 225, 225, 225, 225, 227, 227, 227, 227, 277, 277, 277, 277, 280, 280, 280, 280, 289, 289, 289, 289, 321, 321, 321, 321, 338, 338, 338, 338, 348, 348, 348, 348, 372, 372, 372, 372, 412, 412, 412, 412, 413, 413, 413, 413, 458, 458, 458, 458, 479, 479, 479, 479, 487, 487, 487, 487, 538, 538, 538, 538, 567, 567, 567, 567, 569, 569, 569, 569, 631, 631, 631, 631, 670, 670, 670, 670, 697, 697, 697, 697, 954, 954, 954, 954, 1002, 1002, 1002, 1002, 1028, 1028, 1028, 1028], "q = (1/2, 0, 1/2)": [55, 55, 79, 79, 85, 85, 87, 87, 91, 91, 107, 107, 110, 110, 112, 112, 130, 130, 134, 134, 150, 150, 156, 156, 157, 157, 161, 161, 172, 172, 174, 174, 188, 188, 194, 194, 199, 199, 206, 206, 224, 224, 226, 226, 260, 260, 262, 262, 270, 270, 273, 273, 275, 275, 276, 276, 289, 289, 294, 294, 310, 310, 312, 312, 346, 346, 346, 346, 351, 351, 352, 352, 401, 401, 402, 402, 406, 406, 406, 406, 421, 421, 422, 422, 443, 443, 443, 443, 497, 497, 497, 497, 507, 507, 507, 507, 540, 540, 540, 540, 568, 568, 568, 568, 582, 582, 582, 582, 628, 628, 631, 631, 654, 654, 659, 659, 684, 684, 687, 687, 961, 961, 961, 961, 988, 988, 988, 988, 1004, 1004, 1005, 1005], "q = (0, 1/2, 1/2)": [56, 56, 74, 74, 80, 80, 90, 90, 95, 95, 109, 109, 116, 116, 120, 120, 124, 124, 131, 131, 150, 150, 151, 151, 157, 157, 166, 166, 169, 169, 174, 174, 189, 189, 191, 191, 202, 202, 206, 206, 224, 224, 228, 228, 255, 255, 255, 255, 265, 265, 267, 267, 286, 286, 295, 295, 298, 298, 306, 306, 311, 311, 314, 314, 320, 320, 321, 321, 357, 357, 367, 367, 387, 387, 390, 390, 407, 407, 415, 415, 434, 434, 434, 434, 437, 437, 441, 441, 498, 498, 498, 498, 512, 512, 512, 512, 532, 532, 533, 533, 554, 554, 557, 557, 594, 594, 594, 594, 626, 626, 635, 635, 650, 650, 667, 667, 676, 676, 694, 694, 949, 949, 969, 969, 989, 989, 993, 993, 997, 997, 1007, 1007], "q = (0, 0, 1/2)": [62, 62, 72, 72, 75, 75, 86, 86, 96, 96, 102, 102, 112, 112, 120, 120, 126, 126, 143, 143, 152, 152, 154, 154, 158, 158, 161, 161, 164, 164, 179, 179, 185, 185, 192, 192, 198, 198, 207, 207, 225, 225, 227, 227, 258, 258, 263, 263, 270, 270, 272, 272, 275, 275, 282, 282, 286, 286, 294, 294, 301, 301, 320, 320, 343, 343, 349, 349, 350, 350, 353, 353, 401, 401, 403, 403, 406, 406, 406, 406, 421, 421, 422, 422, 440, 440, 446, 446, 497, 497, 497, 497, 507, 507, 507, 507, 539, 539, 540, 540, 566, 566, 570, 570, 582, 582, 582, 582, 624, 624, 635, 635, 650, 650, 661, 661, 671, 671, 706, 706, 950, 950, 969, 969, 984, 984, 993, 993, 996, 996, 1011, 1011], "q = (1/2, 1/2, 1/2)": [64, 64, 64, 64, 87, 87, 87, 87, 105, 105, 105, 105, 114, 114, 114, 114, 128, 128, 128, 128, 150, 150, 150, 150, 162, 162, 162, 162, 170, 170, 170, 170, 192, 192, 192, 192, 203, 203, 203, 203, 225, 225, 225, 225, 259, 259, 259, 259, 262, 262, 262, 262, 292, 292, 292, 292, 304, 304, 304, 304, 315, 315, 315, 315, 318, 318, 318, 318, 362, 362, 362, 362, 388, 388, 388, 388, 411, 411, 411, 411, 434, 434, 434, 434, 440, 440, 440, 440, 498, 498, 498, 498, 512, 512, 512, 512, 532, 532, 532, 532, 555, 555, 555, 555, 594, 594, 594, 594, 631, 631, 631, 631, 660, 660, 660, 660, 680, 680, 680, 680, 960, 960, 960, 960, 993, 993, 993, 993, 1001, 1001, 1001, 1001]}, "dispersion_cm-1": {"(ζ, 0, 0)": {"ζ = 0": [0, 0, 0, 41, 47, 77, 81, 83, 87, 89, 91, 97, 99, 110, 112, 112, 118, "…", 1003, 1020, 1033, 1059, 1059], "ζ = 1/4*": [14, 15, 25, 42, 54, 72, 75, 81, 81, 82, 86, 97, 103, 111, 114, "…", 1004, 1022, 1031, 1060, 1061], "ζ = 1/2": [24, 24, 50, 50, 52, 52, 71, 71, 80, 80, 92, 92, 106, 106, 115, 115, 123, 123, 139, 139, 142, 142, 145, 145, 153, 153, 173, 173, 181, 181, "…", 960, 960, 984, 984, 1004, 1004, 1026, 1026, 1062, 1062]}, "(0, ζ, 0)": {"ζ = 0": [0, 0, 0, 41, 47, 77, 81, 83, 87, 89, 91, 97, 99, 110, 112, 112, 118, "…", 1002, 1003, 1020, 1033, 1059], "ζ = 1/4*": [23, 26, 47, 47, 57, 64, 74, 77, 80, 90, 90, 100, 104, 117, 119, 120, "…", 1006, 1007, 1018, 1032, 1052], "ζ = 1/2": [44, 44, 53, 53, 56, 56, 62, 62, 95, 95, 98, 98, 113, 113, 117, 117, 133, 133, 139, 139, 142, 142, 146, 146, 150, 150, 151, 151, 169, 169, "…", 959, 959, 983, 983, 1008, 1008, 1012, 1012, 1039, 1039]}, "(0, 0, ζ)": {"ζ = 0": [0, 0, 0, 41, 47, 77, 81, 83, 87, 91, 93, 97, 99, 110, 112, 118, 120, "…", 1002, 1003, 1020, 1033, 1059], "ζ = 1/4*": [34, 42, 57, 66, 68, 84, 90, 93, 100, 103, 104, 105, 107, 109, 111, "…", 996, 998, 1012, 1021, 1038], "ζ = 1/2": [62, 62, 72, 72, 75, 75, 86, 86, 96, 96, 102, 102, 111, 111, 120, 120, 126, 126, 143, 143, 152, 152, 154, 154, 158, 158, 161, 161, 164, 164, "…", 969, 969, 984, 984, 993, 993, 996, 996, 1011, 1011]}}, "density_of_states": {"bin_width_cm-1": 100, "percent_of_modes": [8, 20, 17, 13, 13, 11, 8, 1, 0, 6, 3]}, "mean_frequency_cm-1": 392, "mean_frequency_by_element_cm-1": {"Sr": 132, "V": 364, "O": 442}, "debye_temperature_of_the_mean_frequency_K": 753, "widest_gap_cm-1": 225, "branch_groups": [{"branches": 120, "range_cm-1": [0, 718], "kinetic_energy_percent": {"O": 63, "V": 27}}, {"branches": 12, "range_cm-1": [943, 1062], "kinetic_energy_percent": {"O": 75, "V": 25}}], "zero_point_energy_meV_per_atom": 73.0, "vibrational_free_energy_meV_per_atom": {"50 K": 73, "100 K": 71, "200 K": 62, "298 K": 46, "600 K": -39, "1000 K": -205}, "vibrational_entropy_J_per_K_mol_atoms": {"50 K": 1.4, "100 K": 4.9, "200 K": 12.6, "298 K": 19.1, "600 K": 33.7, "1000 K": 45.6}, "isochoric_heat_capacity_J_per_K_mol_atoms": {"50 K": 2.9, "100 K": 7.7, "200 K": 14.5, "298 K": 18.3, "600 K": 22.7, "1000 K": 24.0}, "isochoric_specific_heat_at_298_K_J_per_g_K": 0.571, "mean_on_site_force_constant_N_per_m": {"Sr": 112, "V": 577, "O": 246}, "rms_displacement_along_one_axis_at_298_K_Å": {"Sr": 0.101, "V": 0.083, "O": 0.108}, "rms_displacement_along_one_axis_at_0_K_Å": {"Sr": 0.043, "V": 0.039, "O": 0.061}, "rms_displacement_by_axis_at_298_K_Å": {"Sr": {"a": 0.101, "b": 0.089, "c": 0.111}, "V": {"a": 0.105, "b": 0.067, "c": 0.072}, "O": {"a": 0.119, "b": 0.098, "c": 0.107}}}, "structure": {"cell": {"a": 10.928, "b": 10.469, "c": 5.28}, "sites": [["Sr", "4c", 0.0726, 0.25, 0.2201], ["V", "4c", 0.2929, 0.25, 0.7257], ["V", "8d", 0.1897, 0.5178, 0.7308], ["O", "4c", 0.4414, 0.25, 0.7173], ["O", "8d", 0.0457, 0.5518, 0.7413], ["O", "8d", 0.2272, 0.1201, 0.4919], ["O", "8d", 0.2314, 0.1203, 0.9649]], "relaxed_in": "r²SCAN+U (U = 1 eV on V)", "starting_structure": "a calculated one from the Materials Project"}, "ground_state": {"method": "r²SCAN+U", "program": "dft", "energy_above_hull_meV_per_atom": 10, "magnetic_order": "antiferromagnetic"}, "notes_on_the_results": {"notes": ["The optical frequencies at Γ are without the shift of the longitudinal modes, which takes none above the highest.", "The zone's boundary is listed only where a wave doubles the cell. The softest mode there has 42% of its kinetic energy on V, 30% on O and 27% on Sr, and moves the atoms mostly along c.", "The forces are those of its calculated antiferromagnetic order at 0 K."]}, "run_times": {"this_property": ["r²SCAN+U single point, 159 runs (spin-polarised): from 62 s (44 atoms, 48 k-points) to 6.1 min (88 atoms, 24 k-points) on 16 vCPUs (AMD EPYC), summing to 9.1 h.", "PBEsol+U single point, 3 runs (44 atoms, spin-polarised): from 17 s (24 k-points) to 43 s (72 k-points) on 16 vCPUs (AMD EPYC), summing to 80 s.", "PBEsol+U search for the lowest filling of the orbitals (44 atoms, 4 k-points, spin-polarised, light settings): 23 s on 4 vCPUs (AMD EPYC).", "PBEsol+U relaxation (44 atoms, 24 k-points, spin-polarised, 7 steps): 48 s on 16 vCPUs (AMD EPYC).", "PBEsol+U single point with band energies, 3 runs (44 atoms, 72 k-points, spin-polarised): from 39 s (bands at 10 k-points) to 80 s (bands at 70 k-points) on 16 vCPUs (AMD EPYC), summing to 3.2 min.", "PBEsol+U DFPT permittivity and Born charges with their ground state (44 atoms, 24 k-points, 96-point k-mesh for the field's response in a reduced basis, spin-polarised): 10 min on 32 vCPUs (AMD EPYC).", "phonopy, phonon spectrum and thermal properties from given force constants (44 atoms): 10 s on 4 vCPUs (AMD EPYC).", "phonopy, phonon density of states from given force constants (44 atoms): 4 s on 4 vCPUs (AMD EPYC).", "phonopy, phonon dispersion from given force constants (44 atoms): 2 s on 4 vCPUs (AMD EPYC).", "Together these used 152 vCPU-hours."]}}